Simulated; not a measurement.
{"material": "ScB₁₂ on 6H-SiC(0001)", "family": "contacts to silicon carbide", "design": {"semiconductor": "6H-SiC", "face": "(0001)", "contact": "ScB12"}, "name": "ScB₁₂ on 6H-SiC(0001)", "semiconductor": "6H-SiC", "semiconductor_face": "(0001)", "contact": "ScB12", "contact_structure": "relaxed from COD 1511397", "contact_space_group": "Fm-3m", "spin": "none, so any magnetic order is left out", "terminating_element": null, "segregated_element": null, "method": "Periodic cells of alternating semiconductor and contact, each with two interfaces and its own orientation of the contact, which takes the strain. The learned potential PET-MAD chose each cell's endings and arrangement. Our DFT code then relaxed all but the semiconductor's middle in r²SCAN (PAW, 480 eV). A barrier joins r²SCAN's Fermi level to the bulk's HSE06 band edges through the electrostatic potential in that middle, with spin–orbit coupling in the valence edge. It is the named face's, and the interface energy is the mean of that face's and the opposite one's. The interface energy is against the bulk semiconductor and the strained contact, whose strain energy is the learned potential's, at the chemical potentials given, which are in the middle of any range that is left free, and against the pure element for any added atoms. That with no reservoir has each cell at the potentials that favour it least, of those that the two crystals allow. A relaxation has settled once its forces are under 0.12 eV/Å and the next step promises under 0.03 eV, or once they are under 0.35 eV/Å and two steps have gained under 0.03 eV.", "check_against_measurements": {"summary": "This method failed its comparison with measurements on such contacts. Against 8 published barriers of cleanly laid or reacted contacts on bare 6H-SiC, it was 0.39 eV off (root mean square), and 0.18 eV too high on average. Seven more, on oxygen-covered 3C-SiC, were 0.71 eV too low. Over all 15, the difference between two contacts was 0.51 eV off, which is worse than the 0.41 eV of predicting none, and had the right sign in only 12 of 23 pairs that differ by 0.2 eV or more. Most compounds, and interface energies, are unchecked. The calculated gaps are 0.11 to 0.14 eV under the measured ones in Hara's thesis (Kyoto University). So these values are this method's, and aren't known to be a real contact's.", "properties": {}}, "notes": ["with one cell, the barrier is that of the arrangement found, and another search could give a different one", "on this polar face the barrier is rough, as the potential's slope in the semiconductor's middle is followed in a straight line to the face", "every interface is clean and at 0 K; the search lets the outer 3 to 4 Å of each crystal mix, which for a reactive metal can take up most or all of the contact, as that may be only 11 Å thick", "the search is short and can miss the lowest arrangement, and the barriers have no image lowering or band bending", "the k-mesh is shifted to leave out the zone's centre, so states at a band's very edge aren't sampled; a negative barrier means that the Fermi level lies in the band, and its size is rough", "VASP supplied the band edges' small steps from the k-mesh to the true extrema, and the spin–orbit shift", "the search could add or remove outer atoms, so the element that meets the contact needn't be the one that usually ends this face"], "electron_barrier_eV": 0.52, "hole_barrier_eV": 2.38, "hse06_band_gap_eV": 2.91, "interface_energy_J_per_m2": 1.44, "interface_energy_with_no_reservoir_J_per_m2": 1.8, "values_are": "means over the cells", "cells_without_a_result": 0, "barrier_standard_error_eV": 0.27, "barrier_standard_error_is": "from the 0.27 eV by which such a contact's cells usually scatter", "chemical_potentials_against_the_elements_eV": {"Si": -0.36, "C": -0.36, "Sc": -1.49, "B": -0.12}, "cells": [{"contact_face": "(111)", "contact_strains_percent": [1.8, 1.8], "area_angstrom2": 24.6, "formula": "C27B39Sc4Si27", "electron_barrier_eV": 0.52, "hole_barrier_eV": 2.38, "interface_energy_J_per_m2": 1.44, "rough_electron_barrier_at_the_opposite_face_eV": 1.78, "k_mesh": [6, 6, 1], "largest_force_eV_per_angstrom": 0.105, "relaxation_settled": true, "thickest_mixed_layer_angstrom": 0.0, "contact_atoms": 43, "contact_atoms_over_3.6_angstrom_from_the_semiconductors": 29, "structure_from_the_learned_potential": {"lattice_angstrom": [[0.0, 5.329, 0.0], [-4.615, -2.664, 0.0], [1.536, 2.666, 37.066]], "species": ["B", "B", "B", "B", "B", "B", "B", "B", "B", "Sc", "B", "B", "B", "C", "C", "C", "Si", "Si", "Si", "C", "C", "C", "Si", "Si", "Si", "C", "C", "C", "Si", "Si", "Si", "C", "C", "C", "Si", "Si", "Si", "C", "C", "C", "Si", "Si", "Si", "C", "C", "C", "Si", "Si", "Si", "C", "C", "C", "Si", "Si", "Si", "C", "C", "C", "Si", "Si", "Si", "C", "C", "C", "Si", "Si", "Si", "Sc", "B", "B", "B", "B", "B", "B", "B", "B", "B", "B", "B", "B", "Sc", "B", "B", "B", "B", "B", "B", "B", "B", "B", "B", "B", "B", "Sc", "B", "B", "B"], "cartesian_positions_angstrom": [[-4.555, 0.918, -14.679], [-1.539, 0.805, -14.677], [-1.538, 4.401, -14.625], [-3.058, 1.786, -14.623], [-3.151, -1.755, -14.662], [-0.035, 1.772, -14.606], [-1.9, 1.664, -13.2], [-0.499, 2.84, -13.195], [-2.213, 3.472, -13.192], [-0.004, 5.32, -12.674], [-2.271, 0.672, -11.851], [-4.066, 0.359, -11.849], [-2.898, -1.042, -11.848], [-1.557, 0.857, -10.399], [-4.582, 0.886, -10.4], [-3.093, -1.749, -10.397], [-0.026, 1.777, -9.767], [-3.063, 1.794, -9.764], [-1.53, 4.417, -9.765], [-0.014, 1.774, -7.872], [-1.531, 4.43, -7.871], [-3.073, 1.788, -7.87], [-3.078, -0.001, -7.254], [-0.001, -0.001, -7.237], [-1.539, 2.663, -7.228], [-3.078, -0.0, -5.352], [-0.001, -0.0, -5.342], [-1.539, 2.664, -5.336], [0.001, 1.776, -4.72], [-1.54, 4.442, -4.72], [-3.078, 1.774, -4.72], [0.0, 1.776, -2.831], [-1.538, 4.441, -2.831], [-3.077, 1.776, -2.831], [-1.538, 0.888, -2.204], [-3.077, -1.776, -2.204], [0.0, 3.553, -2.204], [-1.538, 0.888, -0.317], [-3.077, -1.776, -0.317], [0.0, 3.553, -0.317], [-3.077, 0.0, 0.314], [0.0, 0.0, 0.314], [-1.538, 2.664, 0.314], [-3.077, 0.0, 2.206], [0.0, 0.0, 2.206], [-1.538, 2.664, 2.206], [-1.538, 0.888, 2.831], [-3.077, -1.776, 2.831], [0.0, 3.553, 2.831], [-1.536, 0.892, 4.724], [-3.075, -1.78, 4.724], [-0.004, 3.554, 4.725], [0.01, 1.778, 5.345], [-1.544, 4.449, 5.345], [-3.08, 1.768, 5.345], [-4.597, -0.884, 7.244], [-1.549, -0.874, 7.243], [-3.083, 1.762, 7.244], [-1.538, 2.666, 7.81], [-4.615, 2.666, 7.849], [-3.076, 0.002, 7.925], [-1.539, 2.667, 9.654], [-4.616, 2.667, 9.741], [-3.078, 0.002, 9.925], [-1.44, 4.355, 10.4], [-3.051, 1.908, 10.402], [-0.126, 1.737, 10.403], [-3.072, 0.002, 12.266], [-1.298, 3.674, 12.423], [-2.531, 2.368, 12.421], [-0.782, 1.954, 12.424], [-1.53, 0.94, 13.873], [-0.043, 3.536, 13.877], [-3.034, 3.524, 13.88], [-3.152, 1.735, 13.907], [-1.535, -0.798, 13.908], [-4.538, -0.932, 13.912], [-2.137, 1.831, 15.347], [-0.508, 2.563, 15.352], [-1.954, 3.608, 15.352], [-0.003, 5.323, 16.025], [-2.622, 0.931, 16.701], [-2.486, -0.855, 16.717], [-4.111, -0.068, 16.715], [-3.094, 1.799, 18.16], [-0.045, 1.737, 18.16], [-1.534, 0.868, 18.124], [-3.1, 3.524, 18.122], [-0.031, 3.536, 18.164], [-1.528, 4.392, 18.201], [-3.578, -0.91, 19.59], [-2.043, 0.026, 19.607], [-3.608, 0.889, 19.605], [-1.545, 2.655, 20.294], [-4.056, -1.794, 20.96], [-4.138, 1.746, 20.97], [-1.034, 0.054, 20.972]]}, "structure_relaxed_in_r2scan": {"lattice_angstrom": [[0.0, 5.329, 0.0], [-4.615, -2.664, 0.0], [1.542, 2.662, 37.082]], "species": ["B", "B", "B", "B", "B", "B", "B", "B", "B", "Sc", "B", "B", "B", "C", "C", "C", "Si", "Si", "Si", "C", "C", "C", "Si", "Si", "Si", "C", "C", "C", "Si", "Si", "Si", "C", "C", "C", "Si", "Si", "Si", "C", "C", "C", "Si", "Si", "Si", "C", "C", "C", "Si", "Si", "Si", "C", "C", "C", "Si", "Si", "Si", "C", "C", "C", "Si", "Si", "Si", "C", "C", "C", "Si", "Si", "Si", "Sc", "B", "B", "B", "B", "B", "B", "B", "B", "B", "B", "B", "B", "Sc", "B", "B", "B", "B", "B", "B", "B", "B", "B", "B", "B", "B", "Sc", "B", "B", "B"], "cartesian_positions_angstrom": [[-4.565, 0.91, -14.694], [-1.539, 0.819, -14.692], [-1.534, 4.415, -14.638], [-3.068, 1.782, -14.637], [-3.135, -1.762, -14.681], [-0.025, 1.764, -14.627], [-1.928, 1.676, -13.203], [-0.486, 2.81, -13.2], [-2.188, 3.496, -13.198], [-0.004, 5.323, -12.713], [-2.258, 0.682, -11.871], [-4.063, 0.375, -11.87], [-2.9, -1.049, -11.868], [-1.562, 0.861, -10.393], [-4.58, 0.882, -10.392], [-3.09, -1.743, -10.393], [-0.025, 1.776, -9.762], [-3.064, 1.797, -9.762], [-1.526, 4.419, -9.762], [-0.014, 1.771, -7.863], [-1.529, 4.431, -7.863], [-3.074, 1.79, -7.863], [-3.078, -0.0, -7.257], [-0.001, -0.001, -7.237], [-1.539, 2.664, -7.23], [-3.077, -0.0, -5.349], [-0.0, -0.0, -5.338], [-1.539, 2.664, -5.334], [0.0, 1.776, -4.725], [-1.539, 4.441, -4.725], [-3.077, 1.775, -4.725], [0.0, 1.776, -2.831], [-1.538, 4.441, -2.831], [-3.077, 1.776, -2.831], [-1.538, 0.888, -2.204], [-3.077, -1.776, -2.204], [0.0, 3.553, -2.204], [-1.538, 0.888, -0.317], [-3.077, -1.776, -0.317], [0.0, 3.553, -0.317], [-3.077, 0.0, 0.314], [0.0, 0.0, 0.314], [-1.538, 2.664, 0.314], [-3.077, 0.0, 2.206], [0.0, 0.0, 2.206], [-1.538, 2.664, 2.206], [-1.538, 0.888, 2.831], [-3.077, -1.776, 2.831], [0.0, 3.553, 2.831], [-1.536, 0.892, 4.723], [-3.075, -1.781, 4.723], [-0.005, 3.553, 4.723], [0.009, 1.778, 5.345], [-1.545, 4.449, 5.345], [-3.081, 1.767, 5.345], [-4.602, -0.887, 7.238], [-1.549, -0.877, 7.238], [-3.083, 1.763, 7.238], [-1.54, 2.664, 7.816], [-4.616, 2.664, 7.854], [-3.079, 0.0, 7.925], [-1.541, 2.665, 9.648], [-4.618, 2.663, 9.736], [-3.079, -0.001, 9.918], [-1.431, 4.346, 10.418], [-3.053, 1.917, 10.416], [-0.141, 1.726, 10.417], [-3.076, 0.003, 12.276], [-1.306, 3.663, 12.424], [-2.529, 2.364, 12.422], [-0.796, 1.948, 12.417], [-1.528, 0.934, 13.897], [-0.041, 3.535, 13.911], [-3.036, 3.522, 13.886], [-3.153, 1.736, 13.919], [-1.532, -0.801, 13.914], [-4.537, -0.933, 13.907], [-2.12, 1.804, 15.366], [-0.503, 2.574, 15.363], [-1.983, 3.594, 15.358], [-0.002, 5.323, 15.972], [-2.593, 0.916, 16.714], [-2.514, -0.882, 16.709], [-4.114, -0.057, 16.716], [-3.089, 1.814, 18.152], [-0.039, 1.755, 18.17], [-1.535, 0.899, 18.166], [-3.083, 3.537, 18.147], [-0.016, 3.556, 18.152], [-1.505, 4.423, 18.158], [-3.601, -0.899, 19.604], [-2.04, -0.021, 19.605], [-3.582, 0.896, 19.6], [-1.54, 2.654, 20.314], [-4.082, -1.782, 20.964], [-4.105, 1.756, 20.968], [-1.03, 0.011, 20.97]]}}], "notes_on_the_results": {"notes": ["the search could add or remove atoms at the chemical potentials given, as if from a reservoir, and the interface energy includes what that gained; had the two crystals been their only source, with pure elements left over, the same cells would give 1.80 J/m², or less if those elements reacted in turn"]}, "run_times": ["structure search with the learned potential PET-MAD (97 atoms): 523 s on 16 vCPUs (AMD EPYC).", "r²SCAN relaxation in our DFT code (97 atoms): 120 s on 16 vCPUs (Intel Xeon).", "r²SCAN single point in our DFT code (97 atoms): 131 s on 16 vCPUs (Intel Xeon)."]}